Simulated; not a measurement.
{"formula": "Ir0.492Pd0.508", "space_group": "Fm-3m", "property": "random alloy", "of": {"alloy": "Ir1-xPdx", "x": 0.508}, "method": {"name": "r²SCAN on a special quasirandom cell of 63 atoms, at 0 K and without the entropy of mixing", "program": "The DFT code, and icet 4.0 for the arrangement", "known_error": "In our tests on six alloys of two metals, the mixing energy missed the measured or fitted one by 17 meV per atom on average, and by 48 in Cu–Au."}, "notes": ["The cell's spins were started in the ferromagnetic order that was found for Pd. No other start was tried, so a lower state may exist, and a real alloy's spins may be disordered. The mixing energy is taken from each end member's own lowest state, which for Ir has no moments.", "The distances are means over each shared site's 12 nearest atoms.", "The formation energy is relative to fcc Pd (ferromagnetic in r²SCAN, unlike the real metal; the moments lower it by about 10 meV per atom) and fcc Ir.", "Our list of phases has no other structure of this formula, so none was compared."], "values": {"mixing_energy_meV_per_atom": 116.5, "interaction_parameter_eV_per_shared_site": 0.466, "formation_energy_eV_per_atom": 0.117, "net_spin_moment_μB_per_atom": 0.0, "density_g_per_cm3": 17.02, "volume_Å3_per_atom": 14.5, "volume_above_vegards_law_percent": -0.6, "mean_nearest_neighbour_distances_Å": {"Ir–Ir": 2.7, "Ir–Pd": 2.75, "Pd–Pd": 2.74}}, "structure": {"cell": {"a": 3.871}, "sites": [[{"Ir": 0.492, "Pd": 0.508}, "4a", 0, 0, 0]], "relaxed_in": "r²SCAN", "starting_structure": "one between the relaxed Ir and Pd, both begun in the structure of Ir, which is a measured one from the Crystallography Open Database"}, "ground_state": {"method": "r²SCAN", "program": "dft", "energy_above_hull_meV_per_atom": 117}, "notes_on_the_results": {"notes": ["The mixing energy takes the end members on their usual meshes, and would be 117.2 meV per atom with them on the cell's own k-points. In our tests on small cells of metals, the k-points left errors of up to 4 meV per atom in the mixing energy.", "The cell ended with next to no moment.", "The structure is the supercell's average, in Ir's symmetry, and the atoms lie up to 0.09 Å from its sites. A learned potential took the relaxation's first steps, and DFT finished it."]}, "run_times": {"this_property": ["r²SCAN single point, 16 runs: from 1 s (1 atom, 16×16×16 k-mesh, light settings) to 85 s (1 atom, 7,560 k-points, spin-polarised) on 4 vCPUs (AMD EPYC), summing to 3.3 min.", "r²SCAN single point (63 atoms, 120 k-points): 25 min on 16 vCPUs (AMD EPYC).", "r²SCAN relaxation, 5 runs (1 atom): from 4 s (18×18×18 k-mesh, 5 steps) to 17 s (24×24×24 k-mesh, spin-polarised, 4 steps) on 4 vCPUs (AMD EPYC), summing to 51 s.", "r²SCAN relaxation, 2 runs (63 atoms, 48 k-points, spin-polarised, 4 steps): 57 to 64 min each on 16 vCPUs (AMD EPYC).", "r²SCAN single point with band energies, 2 runs (1 atom, bands at 413 k-points): 2 s (14×14×14 k-mesh) and 10 s (24×24×24 k-mesh, spin-polarised) on 4 vCPUs.", "r²SCAN single point with density of states (1 atom, 21×21×21 k-mesh): 2 s on 4 vCPUs (AMD EPYC).", "r²SCAN+SOC single point with density of states (1 atom, 21×21×21 k-mesh): 8 s on 4 vCPUs (AMD EPYC).", "The learned potential PET-MAD, first guess at the structure, which DFT may not use (1 atom): 13 s on 4 vCPUs (AMD EPYC).", "The learned potential PET-OMat, relaxations of the shaken end members, with the choice of their supercell (63 atoms): 38 s on 4 vCPUs (AMD EPYC).", "icet and the learned potential PET-OMat, search for a special quasirandom structure, and its relaxation to start DFT from (63 atoms): 27 s on 4 vCPUs (Intel Xeon).", "Together these used 39 vCPU-hours.", "Of these, the runs added for a random alloy's supercell used 39 vCPU-hours.", "Its runs, timed or not, include those on its pure end members."]}}